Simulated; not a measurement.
{"formula": "Zn3O(SO4)2", "space_group": "P2_1/m", "property": "point defect", "of": {"defect": "Li on Zn's site", "site": ["Zn", "2e", 0.3743, 0.25, 0.2572]}, "method": {"name": "HSE06 supercell at one k-point, with the atoms held where r²SCAN left them after a search in PBEsol, and corrected for its size", "program": "VASP 6.6.1, with our DFT code for the band gap and the permittivities, and pydefect 0.10.1 for the correction", "known_error": "Only two deep acceptors' levels were checked, which were 0.06 and 0.13 eV deeper than measured; it binds localised holes less deeply than our study in r²SCAN, by up to 2 eV in the widest gaps."}, "notes": ["Only the nearest neighbours are listed, so longer bonds may be left out.", "The remaining notes are on the crystal's structure and ground state.", "The gap in r²SCAN is typically 20 to 30% too narrow, by our tests."], "caution": "Some of these results are doubtful; see the notes after them.", "values": {"host_band_gap_eV": 5.62, "stable_charges": [0, -1], "further_charges_may_be_stable": true, "transition_levels": [{"charges": "0/-1", "above_valence_band_eV": 0.66, "below_conduction_band_eV": 4.96}]}, "structure": {"cell": {"a": 7.397, "b": 6.651, "c": 7.934, "beta": 117.83}, "sites": [["Zn", "2a", 0, 0, 0], ["Zn", "2e", 0.1662, 0.25, 0.7778], ["Zn", "2e", 0.3743, 0.25, 0.2572], ["S", "2e", 0.5556, 0.25, 0.7143], ["S", "2e", 0.8489, 0.25, 0.3], ["O", "2e", 0.1301, 0.25, 0.008], ["O", "2e", 0.3983, 0.25, 0.5135], ["O", "2e", 0.4529, 0.25, 0.8351], ["O", "2e", 0.6333, 0.25, 0.2556], ["O", "2e", 0.9775, 0.25, 0.506], ["O", "4f", 0.1085, 0.5698, 0.7869], ["O", "4f", 0.3108, 0.5703, 0.2422]], "relaxed_in": "r²SCAN", "starting_structure": "a measured one from the Crystallography Open Database"}, "ground_state": {"method": "r²SCAN", "program": "our DFT code", "energy_above_hull_meV_per_atom": 6, "magnetic_order": "none"}, "notes_on_the_results": {"notes": ["Charges from +1 to −1 were calculated, in a supercell of 84 atoms whose images lie 9.9 Å apart. There, at one mean-value k-point, away from Γ, VASP relaxed ten defect structures with PBEsol, and then, with r²SCAN, the best at each charge that the defect held. A relaxation stops, often at its first step in the second functional, once it is predicted to gain under 4 meV more in the first or 8 meV in the second, and that gain is counted. One that runs out of steps may have up to 50 meV left. The size correction (after Kumagai and Oba) uses a static permittivity of 7.2 to 14.0 by axis. Of three sites it is on the one that is lowest at a charge of −1, by 0.06 and 0.35 eV in PBEsol. Its other charges were started only there, and on another site its levels may differ.", "VASP then ran HSE06 on two of the defect's structures and on the perfect cell, with the atoms held. Those are the states that were stable in r²SCAN or might become so, and the hybrid hasn't tested any other charge. The valence-band top is the perfect cell's highest level, moved by r²SCAN's step from its k-point to the true top, and the gap of 5.6 eV is HSE06's by our DFT code.", "As the Fermi level rises through the gap, the defect's charge goes from 0 to −1. (0/−1) lies 0.66 eV above the valence-band top and 4.96 eV below the conduction-band bottom. No positive state was found to be stable in the gap (but no starting structure put a second hole into the first one's distortion).", "Counting from the valence-band top, the study from r²SCAN's energies, in the same gap, has (0/−1) at 1.32 eV. That study's energy at a charge of 0 isn't plain r²SCAN's, whose self-interaction tends to spread a carrier. The trapped hole's energy is taken from its orbital, as calculated in the same structure without that carrier.", "At a charge of −1, it has 5 O at 1.88 to 2.23 Å, where Zn had 5 O at 1.92 to 2.17 Å. At a charge of 0, with one unpaired electron and 90% of the atoms' spin on one O, it has 4 O at 1.82 to 2.20 Å, where Zn had 5 O at 1.92 to 2.17 Å (of which 1 O is now 2.65 Å away), and lies 0.4 Å off the site.", "With self-interaction taken out, the study in r²SCAN traps a hole 1.32 eV from the valence-band top, at a charge of 0. Methods can differ by half an eV or more on such a carrier, even on one structure.", "HSE06 often makes so wide a gap too narrow, by a few tenths of an eV or, in the widest, by over 2 eV, so levels may lie further from one edge or both than is given, and one just inside the true gap may be missed."]}, "run_times": {"this_property": ["Our DFT code, r²SCAN single point (28 atoms, 36 k-points): 11 s on 4 vCPUs (AMD EPYC).", "Our DFT code, HSE06 single point (28 atoms, 20 k-points): 59 s on 16 vCPUs (AMD EPYC).", "Our DFT code, r²SCAN single point with band energies (28 atoms, 64 k-points, bands at 4 k-points): 9 s on 16 vCPUs (AMD EPYC).", "Our DFT code, r²SCAN DFPT Γ-point phonons, permittivity and Born charges with their ground state (28 atoms, 36 k-points, further k-points of its own for the field's response): 91 s on 16 vCPUs (AMD EPYC).", "pydefect, finite-size charge corrections, 19 runs: 2 to 5 s each on 4 vCPUs (AMD EPYC), summing to 48 s.", "Its runs, timed or not, include those on the perfect crystal, and the semilocal search for the defect's structures."]}}